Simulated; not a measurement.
{"formula": "PrNi2In", "space_group": "Pmma", "property": "surface energy and work function", "of": {"face": "(0 0 1)", "termination": "In, with Pr at 0.43 Å beneath it as cut"}, "method": {"name": "r²SCAN on a slab", "program": "our DFT code", "known_error": "In our r²SCAN tests, work functions were 0.2 eV too low on average and up to 0.7 (37 faces of 16 crystals), and five elements' mean surface energies within 21% of measurement; compounds' are untested."}, "notes": ["The surface stress is rough: in our test on one face of a metal, it went from 0.8 to 1.9 N/m with the mesh and the thickness.", "The cut breaks 18.9 Pr–In (3.43 Å) bonds per nm², for the two new faces together.", "The slab is bare and stoichiometric. A learned potential (PET-OMat) chose its cut and starting positions, from which r²SCAN relaxed it. A reconstruction may have been missed, and no other thickness was tried.", "The remaining notes are on the crystal's structure and ground state.", "Pr is calculated as trivalent, with its 4f electrons held in the core, so their moment and levels are left out. Its PAW file is pslibrary's, regenerated with an added f projector that was set by agreement with VASP."], "values": {"surface_energy_J_per_m2": 0.72, "work_function_eV": 3.68, "tensile_surface_stress_averaged_over_directions_N_per_m": 0.7, "outer_atoms_move_out_from_slab_middle_A": {"In": -0.06}}, "structure": {"cell": {"a": 5.208, "b": 4.062, "c": 7.152}, "sites": [["Pr", "2e", 0.25, 0, 0.2763], ["Ni", "2b", 0, 0.5, 0], ["Ni", "2e", 0.25, 0, 0.8964], ["In", "2f", 0.25, 0.5, 0.6637]], "relaxed_in": "r²SCAN", "starting_structure": "a calculated one from the Materials Project", "slab": {"atoms": 16, "thickness_A": 14.3, "surface_cell": {"a": 4.06, "b": 5.21, "gamma": 90.0}}}, "ground_state": {"method": "r²SCAN", "program": "our DFT code", "energy_above_hull_meV_per_atom": 0, "magnetic_order_without_4f_moments": "none"}, "run_times": {"this_property": ["The learned potential PET-OMat, first guess at the structure, which DFT may not use (8 atoms): 11 s on 4 vCPUs (AMD EPYC).", "The learned potential PET-OMat, screening and relaxations of candidate slabs, 3 runs (at most 112 atoms): from 49 s (1 face) to 3.1 min (13 faces) on 16 vCPUs (AMD EPYC), summing to 4.8 min.", "Our DFT code, r²SCAN relaxation in a fixed cell, 4 runs (cell with vacuum, 5 steps): from 18 s (16 atoms, 63 k-points) to 80 s (48 atoms, 30 k-points) on 16 vCPUs (AMD EPYC), summing to 3.5 min.", "Our DFT code, r²SCAN single point, 8 runs: from 17 s (8 atoms, 1,540 k-points) to 69 s (48 atoms, 56 k-points, cell with vacuum) on 16 vCPUs (AMD EPYC), summing to 4.8 min.", "Together these used 3.5 vCPU-hours.", "These runs were for 4 cuts of its faces together."]}}